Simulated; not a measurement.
{"material": "amorphous SiO₂/largely crystalline HfO₂ with an oxide layer of 50% Sr and 50% Ti", "family": "dipole layers between amorphous silica and largely crystalline hafnia", "design": {"dopant": "Sr", "codopant": "Ti", "share": 50}, "added_cations_1e14_per_cm2": {"Sr": 3.63, "Ti": 3.63}, "method": "Learned potentials made this structure. NEP89 quenched the two films, and PET-MAD relaxed them, and then, with every mass set to 25 u, melted the middle of the stack at 5000 K, held it at 3200 K for 4.5 ps, cooled it to 1400 K in 9 ps and then to 100 K, and relaxed it. r²SCAN at 500 eV (PAW, Γ point, dipole correction) then relaxed it for up to 12 steps, towards 0.12 eV/Å. Atoms tagged 0 stayed where the potentials put them, and those tagged 2 moved as one body. The undoped stacks' and crystalline oxides' values were calculated beforehand in the DFT code, with the same PAW files. A threshold shift is the vacuum step of a blank, which is the same stack with a layer of HfO₂, less this stack's.", "check_against_measurements": "This method missed its check: for six elements, differences between mean shifts were 0.32 V off, where 0.25 was allowed and predicting no change gives 0.44. That supports a large change's direction, and not its size. The other quantities are unchecked. Measured with Sr alone, in other stacks: the most negative of five caps of unknown dose (Kirsch et al., Applied Physics Letters, 2008), whose shifts were 0.25 to 0.6 V in size (Sivasubramani et al., VLSI Symposium 2007). Measured with Ti alone, in other stacks: about +0.25 V for 1 nm of its oxide (Maeng et al., Applied Physics Letters 96, 082905, 2010).", "limits": "There is no silicon channel, gate metal or fixed charge, and the layer was put at the interface by hand. The potentials have no explicit long-range electrostatics. PET-MAD's energies favour large dipoles more than r²SCAN's do, so it probably exaggerates differences between layers. The slab's free faces can set its gap. The melt's height is fixed by an assumed volume for each oxide, which the added thickness mostly repeats.", "note": "This is one small glass. Its step scatters from glass to glass by 0.6 to 1.2 V, depending on the layer, so only the mean of many is a prediction. A state's shares are as the DFT code divides it among the atoms, and another division would give other shares.", "zero_of_the_shifts": "The blank only adds HfO₂ to HfO₂, which should shift nothing, yet its vacuum step lies 0.26 ± 0.05 V from that of the stack with no layer, for an unknown cause. So the zero of these shifts is unsure by about that much, and those from the blank were mostly more negative than the measured ones.", "threshold_shift_of_all_cells_V": {"mean": -0.597, "standard_error": 0.075, "cells": 128, "mean_from_the_stack_with_no_layer": -0.332}, "r2SCAN": {"vacuum_step_hafnia_less_silica_eV": 0.132, "slab_gap_eV": 3.221, "highest_filled_state_shares": {"Si": 0.0, "O": 0.94, "Hf": 0.03, "Ti": 0.01, "Sr": 0.02}, "lowest_empty_state_shares": {"Si": 0.01, "O": 0.21, "Hf": 0.02, "Ti": 0.76, "Sr": 0.01}, "threshold_shift_V": -2.224, "largest_force_left_eV_per_angstrom": 0.084, "dopants": {"Sr": {"effective_coordination_number": 5.45, "oxygen_bond_angstrom": 2.557, "share_of_its_oxygens_on_Si": 0.32, "share_of_its_oxygens_on_Hf": 0.58}, "Ti": {"effective_coordination_number": 4.13, "oxygen_bond_angstrom": 1.856, "share_of_its_oxygens_on_Si": 0.19, "share_of_its_oxygens_on_Hf": 0.62}}, "Si_O_Si_bridges": 45, "oxygens_on_one_Si": 6, "O_O_bonds": 0}, "structure_from_the_learned_potentials": {"cell_angstrom": [10.5, 10.5, 29.0], "elements": "Si O Si Si Si O O O O Si O O Si O O O O O Si O O Si O O Si Si O Si O Si O O O O Si O O Si O Si O O O Si Si O Si Si Si O Si O O O Si O O O O O O O O Si O O O O O Si O O O Hf Hf Hf Hf Hf Hf O Hf O Hf O O O O O Hf Hf O O O O Hf O O O Hf O O O O O Hf O O O O Hf Hf Hf Hf O O O O O O O O Hf O Hf O O O Hf O O O O Hf O O O O Hf O Hf O O Hf O O Ti Ti Ti O Sr O Sr O Sr O O Ti O Sr O O O O O", "tags": "11110110001110111110001100100110001001000111100100111100011001000011011112122121111121212221122221111212121121221211221111211221112211222222122211111111111111111111", "positions_angstrom": [[9.903, 8.262, 13.468], [0.797, 8.719, 12.725], [7.767, 9.468, 11.713], [2.143, 6.935, 9.304], [8.864, 7.868, 6.354], [10.254, 2.403, 11.98], [1.206, 5.605, 9.162], [5.533, 2.681, 6.691], [7.373, 4.471, 6.051], [2.384, 2.802, 8.906], [3.475, 8.943, 12.637], [9.796, 4.502, 10.464], [5.87, 6.212, 11.094], [10.433, 10.126, 8.582], [4.512, 10.094, 10.463], [8.616, 1.481, 9.611], [9.589, 6.904, 9.658], [3.363, 1.795, 9.727], [8.155, 7.615, 9.437], [9.747, 3.645, 5.402], [7.304, 3.575, 8.495], [9.928, 2.061, 5.782], [6.231, 5.821, 12.615], [2.288, 6.624, 13.187], [4.35, 5.27, 8.811], [6.373, 3.944, 7.201], [2.104, 7.6, 10.76], [0.784, 9.171, 7.57], [3.167, 4.187, 8.692], [2.099, 4.977, 13.308], [1.612, 4.322, 11.88], [6.188, 0.344, 5.672], [8.029, 0.079, 7.518], [1.421, 7.861, 8.255], [0.468, 3.52, 11.066], [2.064, 2.247, 7.443], [4.922, 0.519, 8.025], [7.388, 2.544, 9.807], [10.311, 8.581, 6.433], [8.949, 4.845, 6.184], [3.718, 6.763, 8.89], [4.952, 7.542, 11.117], [9.924, 6.759, 14.006], [10.089, 5.442, 9.144], [4.694, 0.92, 9.559], [1.906, 10.106, 6.886], [2.13, 1.106, 6.31], [8.708, 1.994, 12.334], [5.07, 1.144, 6.525], [5.334, 5.141, 7.542], [4.789, 9.041, 11.64], [6.227, 9.47, 12.322], [5.988, 1.772, 10.006], [7.128, 6.572, 10.12], [7.746, 10.481, 5.912], [3.649, 1.097, 5.726], [9.071, 6.394, 5.678], [5.1, 5.046, 10.251], [7.752, 2.987, 11.367], [9.815, 1.931, 7.411], [0.899, 1.515, 5.311], [8.63, 8.311, 12.424], [9.45, 4.824, 7.741], [9.256, 0.728, 8.35], [8.181, 7.773, 7.838], [7.981, 8.925, 5.472], [3.603, 4.6, 13.717], [8.344, 0.42, 12.098], [8.751, 1.072, 5.195], [2.157, 7.969, 12.318], [7.865, 9.075, 10.131], [1.042, 2.823, 9.749], [3.432, 7.284, 18.085], [7.021, 9.143, 23.376], [5.253, 6.232, 17.825], [8.771, 6.559, 22.277], [5.268, 1.307, 22.275], [3.455, 3.06, 19.881], [5.268, 6.556, 22.278], [5.217, 7.046, 15.785], [5.204, 5.5, 14.531], [5.253, 9.524, 19.813], [8.911, 0.464, 18.512], [1.605, 4.162, 19.713], [1.767, 10.438, 23.746], [8.912, 1.62, 20.167], [0.024, 5.15, 21.798], [1.837, 6.955, 20.234], [0.02, 9.146, 23.377], [1.768, 6.557, 22.282], [0.016, 10.4, 21.793], [1.74, 9.406, 19.932], [0.131, 1.811, 18.222], [3.517, 10.395, 21.791], [0.02, 3.894, 23.379], [7.02, 2.42, 21.987], [1.767, 2.744, 23.802], [2.93, 2.151, 18.113], [8.644, 5.895, 18.304], [2.509, 2.612, 15.452], [7.878, 2.35, 16.921], [8.77, 7.995, 23.804], [0.078, 9.562, 18.152], [5.268, 10.436, 23.748], [6.982, 8.519, 19.799], [0.02, 7.676, 21.987], [6.821, 4.858, 17.914], [3.466, 9.954, 18.191], [8.767, 10.436, 23.752], [3.574, 8.468, 19.814], [8.77, 1.308, 22.276], [3.52, 9.143, 23.375], [0.048, 8.196, 19.794], [1.769, 7.997, 23.805], [5.357, 10.315, 16.282], [5.244, 6.988, 20.029], [7.021, 10.393, 21.791], [3.518, 7.67, 21.99], [0.116, 6.778, 18.31], [3.902, 4.718, 18.731], [8.541, 2.356, 13.87], [5.216, 0.546, 18.113], [0.019, 2.428, 21.984], [1.728, 0.434, 18.508], [0.86, 4.702, 14.324], [7.02, 7.67, 21.988], [8.766, 5.186, 23.748], [2.019, 5.751, 18.592], [8.746, 6.888, 20.137], [1.705, 4.969, 16.761], [5.269, 2.744, 23.801], [3.515, 5.143, 21.795], [10.441, 2.977, 19.874], [4.985, 1.8, 19.952], [7.017, 5.144, 21.793], [3.518, 2.421, 21.988], [5.267, 5.185, 23.751], [3.518, 3.892, 23.378], [8.771, 2.744, 23.804], [1.766, 1.309, 22.273], [1.801, 1.647, 20.229], [5.27, 7.995, 23.802], [7.019, 3.892, 23.376], [1.769, 5.187, 23.758], [4.641, 4.729, 16.324], [6.596, 3.498, 16.661], [0.414, 6.049, 15.684], [0.134, 9.533, 16.201], [7.032, 7.379, 18.123], [10.458, 2.542, 15.835], [9.272, 0.278, 16.487], [7.375, 0.338, 15.118], [9.357, 5.468, 16.337], [8.485, 4.922, 13.364], [6.762, 4.339, 14.944], [5.166, 2.383, 17.007], [3.351, 3.341, 16.687], [7.065, 10.299, 18.381], [3.536, 8.905, 15.917], [1.538, 0.097, 16.277], [8.855, 9.358, 19.863], [0.989, 7.807, 15.904], [9.582, 9.376, 14.563], [9.286, 4.259, 19.052]]}, "structure_after_r2SCAN": {"cell_angstrom": [10.5, 10.5, 29.0], "elements": "Si O Si Si Si O O O O Si O O Si O O O O O Si O O Si O O Si Si O Si O Si O O O O Si O O Si O Si O O O Si Si O Si Si Si O Si O O O Si O O O O O O O O Si O O O O O Si O O O Hf Hf Hf Hf Hf Hf O Hf O Hf O O O O O Hf Hf O O O O Hf O O O Hf O O O O O Hf O O O O Hf Hf Hf Hf O O O O O O O O Hf O Hf O O O Hf O O O O Hf O O O O Hf O Hf O O Hf O O Ti Ti Ti O Sr O Sr O Sr O O Ti O Sr O O O O O", "tags": "11110110001110111110001100100110001001000111100100111100011001000011011112122121111121212221122221111212121121221211221111211221112211222222122211111111111111111111", "positions_angstrom": [[9.846, 8.305, 13.402], [0.761, 8.774, 12.692], [7.724, 9.493, 11.673], [2.141, 6.933, 9.303], [8.864, 7.868, 6.354], [10.215, 2.395, 11.948], [1.199, 5.608, 9.151], [5.533, 2.681, 6.691], [7.373, 4.471, 6.051], [2.384, 2.802, 8.906], [3.449, 8.926, 12.617], [9.764, 4.49, 10.422], [5.872, 6.214, 11.087], [10.433, 10.126, 8.582], [4.491, 10.092, 10.451], [8.613, 1.49, 9.599], [9.593, 6.928, 9.653], [3.364, 1.798, 9.719], [8.146, 7.626, 9.442], [9.747, 3.645, 5.402], [7.304, 3.575, 8.495], [9.928, 2.061, 5.782], [6.199, 5.837, 12.612], [2.188, 6.644, 13.181], [4.35, 5.27, 8.811], [6.373, 3.944, 7.201], [2.091, 7.61, 10.748], [0.784, 9.171, 7.57], [3.167, 4.187, 8.692], [1.999, 4.991, 13.28], [1.564, 4.342, 11.834], [6.188, 0.344, 5.672], [8.029, 0.079, 7.518], [1.421, 7.861, 8.255], [0.428, 3.518, 11.042], [2.064, 2.247, 7.443], [4.922, 0.519, 8.025], [7.382, 2.549, 9.806], [10.311, 8.581, 6.433], [8.949, 4.845, 6.184], [3.718, 6.763, 8.89], [4.961, 7.55, 11.078], [9.864, 6.796, 13.912], [10.081, 5.457, 9.141], [4.691, 0.918, 9.561], [1.906, 10.106, 6.886], [2.13, 1.106, 6.31], [8.67, 2.009, 12.322], [5.07, 1.144, 6.525], [5.334, 5.141, 7.542], [4.765, 9.034, 11.627], [6.194, 9.482, 12.312], [5.986, 1.766, 10.0], [7.138, 6.557, 10.114], [7.746, 10.481, 5.912], [3.649, 1.097, 5.726], [9.071, 6.394, 5.678], [5.105, 5.047, 10.243], [7.726, 3.008, 11.355], [9.815, 1.931, 7.411], [0.899, 1.515, 5.311], [8.617, 8.325, 12.312], [9.45, 4.824, 7.741], [9.256, 0.728, 8.35], [8.181, 7.773, 7.838], [7.981, 8.925, 5.472], [3.514, 4.62, 13.649], [8.29, 0.449, 12.046], [8.751, 1.072, 5.195], [2.105, 7.985, 12.304], [7.797, 9.097, 10.084], [1.035, 2.814, 9.738], [3.233, 7.335, 18.004], [6.792, 9.175, 23.293], [5.066, 6.3, 17.795], [8.542, 6.591, 22.194], [5.04, 1.339, 22.192], [3.237, 3.126, 19.831], [5.04, 6.588, 22.196], [5.062, 7.104, 15.698], [5.078, 5.53, 14.503], [5.034, 9.573, 19.744], [8.682, 0.538, 18.436], [1.395, 4.213, 19.616], [1.539, 10.47, 23.663], [8.686, 1.694, 20.082], [-0.205, 5.182, 21.715], [1.628, 7.008, 20.154], [-0.209, 9.178, 23.294], [1.54, 6.589, 22.199], [-0.213, 10.432, 21.71], [1.515, 9.466, 19.877], [-0.081, 1.877, 18.147], [3.289, 10.427, 21.708], [-0.209, 3.926, 23.296], [6.792, 2.452, 21.904], [1.538, 2.776, 23.72], [2.737, 2.2, 18.05], [8.458, 5.972, 18.217], [2.41, 2.681, 15.385], [7.717, 2.385, 16.923], [8.542, 8.027, 23.721], [-0.128, 9.626, 18.089], [5.04, 10.468, 23.665], [6.772, 8.584, 19.744], [-0.208, 7.708, 21.904], [6.643, 4.93, 17.879], [3.236, 9.998, 18.13], [8.539, 10.468, 23.669], [3.346, 8.528, 19.754], [8.542, 1.34, 22.194], [3.291, 9.175, 23.292], [-0.173, 8.258, 19.73], [1.54, 8.029, 23.723], [5.106, 10.402, 16.217], [5.03, 7.034, 19.942], [6.793, 10.425, 21.708], [3.29, 7.702, 21.907], [-0.08, 6.85, 18.239], [3.7, 4.771, 18.666], [8.484, 2.368, 13.854], [4.981, 0.596, 18.065], [-0.21, 2.46, 21.901], [1.509, 0.492, 18.454], [0.732, 4.712, 14.254], [6.792, 7.702, 21.905], [8.538, 5.218, 23.666], [1.818, 5.815, 18.525], [8.531, 6.945, 20.052], [1.512, 5.041, 16.681], [5.041, 2.776, 23.718], [3.287, 5.175, 21.712], [10.221, 3.039, 19.804], [4.762, 1.861, 19.874], [6.788, 5.176, 21.71], [3.29, 2.453, 21.905], [5.039, 5.217, 23.668], [3.289, 3.924, 23.296], [8.542, 2.776, 23.722], [1.538, 1.341, 22.19], [1.576, 1.706, 20.153], [5.041, 8.027, 23.719], [6.791, 3.924, 23.294], [1.54, 5.219, 23.675], [4.476, 4.802, 16.281], [6.448, 3.546, 16.656], [0.272, 6.107, 15.62], [-0.067, 9.587, 16.148], [6.827, 7.46, 18.044], [10.392, 2.512, 15.748], [9.056, 0.308, 16.408], [7.14, 0.423, 15.099], [9.173, 5.568, 16.222], [8.402, 4.929, 13.47], [6.608, 4.336, 14.927], [5.006, 2.449, 16.987], [3.224, 3.392, 16.654], [6.84, 10.373, 18.3], [3.33, 8.93, 15.857], [1.308, 0.187, 16.214], [8.635, 9.427, 19.781], [0.824, 7.874, 15.848], [9.452, 9.418, 14.473], [9.106, 4.342, 18.953]]}, "run_times": ["melt and quench of 2 cells with the learned potential PET-MAD, 64 runs (164 atoms): 2,207 to 5,026 s each on 4 vCPUs (AMD EPYC, Intel Xeon).", "r²SCAN relaxation, 128 runs (164 atoms): 118 to 1,129 s each on 16 vCPUs (AMD EPYC, Intel Xeon).", "HSE06 single point, 4 runs (164 atoms): 443 to 894 s each on 16 vCPUs (AMD EPYC, Intel Xeon)."]}